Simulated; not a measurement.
{"formula": "Y2Cu2Sb", "space_group": "P4/mbm", "property": "orbital make-up of the electronic states", "method": {"name": "r²SCAN, with Löwdin's projections of the states", "program": "our DFT code", "known_error": "In our tests on 61 crystals, our DFT code and VASP agreed within 0.05 eV on a centre and 1 point on a share nine times in ten, but another choice of orbitals often changes a share by 10 to 60% of itself, and typically moves a centre by 0.1 eV, or by 0.3 for an early metal's d and 0.7 for a metal's p."}, "notes": ["Our DFT code projects the states on free atoms' orbitals, made orthogonal by Löwdin's method, and our own script averages over energy, so counts and shares are approximate.", "A shell's centre is the mean energy of the middle 80% of its filled states, over all its element's atoms, and its marks are the means around their 10% and 90% points. Its count includes its share of the bonds, so a formally empty shell has one too.", "Energies are from the Fermi level, and states are counted down to −12 eV, or −17 for Y 4d, Sb 5s and Sb 5p. A shell may have gaps between its marks, so its centre is a mean and needn't be a level. Weight in a distant band can pull a mark far out, and the centre too.", "Densities of states are of both spins, and are converged to about 5%, except beside narrow peaks and in dips. Those at the Fermi level are averaged over about 0.1 eV, so beside a steep edge they take in its tail.", "The rest of the states lies in shells that aren't named, such as most elements' outer s, or in no orbital, as between the atoms. Most metals' empty p shells aren't projected on, so their neighbours' counts and shares take in part of that weight.", "The d shell of Y is wide enough to take in part of the neighbours' states, so its weight in the filled states and at the Fermi level can be too high.", "These states are calculated without spin–orbit coupling, which would split Sb 5p."], "structure": {"cell": {"a": 7.189, "c": 4.083}, "sites": [["Y", "4g", 0.1716, 0.6716, 0], ["Cu", "4h", 0.3804, 0.8804, 0.5], ["Sb", "2b", 0, 0, 0.5]], "relaxed_in": "r²SCAN", "starting_structure": "a calculated one from the Alexandria database"}, "values": {"filled_shells": {"Y 4d": {"electrons_per_atom": 2.2, "centre_eV": -2.28, "lower_mark_eV": -5.8, "upper_mark_eV": -0.3}, "Cu 3d": {"electrons_per_atom": 9.7, "centre_eV": -3.4, "lower_mark_eV": -4.0, "upper_mark_eV": -2.6}, "Sb 5s": {"electrons_per_atom": 1.6, "centre_eV": -10.01, "lower_mark_eV": -10.5, "upper_mark_eV": -6.1}, "Sb 5p": {"electrons_per_atom": 3.9, "centre_eV": -3.29, "lower_mark_eV": -5.4, "upper_mark_eV": -1.1}}, "states_at_the_fermi_level_per_eV_per_atom": 0.54, "mean_states_per_eV_per_atom_in_ranges_from_the_fermi_level": {"−1.5 to 0 eV": 0.51, "−0.3 to 0 eV": 0.49, "0 to 0.3 eV": 0.4, "0 to 1.5 eV": 0.54}, "shares_at_the_fermi_level_percent": {"Y 4d": 60, "Cu 3d": 4, "Sb 5p": 3, "Sb 5s": 1, "the rest": 32}, "states_at_the_fermi_level_per_eV_per_atom_of_its_element": {"Y 4d": 0.81, "Cu 3d": 0.053, "Sb 5s": 0.015, "Sb 5p": 0.089}}, "ground_state": {"method": "r²SCAN", "program": "our DFT code", "energy_above_hull_meV_per_atom": 125, "magnetic_order": "none"}, "notes_on_the_results": {"notes": ["Within 1.5 eV of the Fermi level the density of states, per eV and atom and averaged over about 0.1 eV, is highest (0.82) at +0.80 eV. Within 1.5 eV of the Fermi level it is lowest (0.34) at +0.20 eV."]}, "run_times": {"this_property": ["Our DFT code, r²SCAN single point with density of states (10 atoms, 225 k-points, 1,296-point k-mesh for the density of states): 24 s on 16 vCPUs (Intel Xeon)."]}}